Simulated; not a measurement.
{"formula": "LaAgSn", "space_group": "Pnma", "property": "electric field gradients and quadrupole couplings", "method": {"name": "r²SCAN", "program": "dft", "known_error": "In our tests on 74 crystals, 83 quadrupole couplings of various elements lay typically 10% from the measured ones, and within 25% four times in five, though small ones can be far off."}, "notes": ["The gradients are for atoms at rest. Vzz is the tensor's principal value of largest size. A coupling is the size of eQVzz/h, for the isotope's tabulated quadrupole moment Q (Stone, IAEA, INDC(NDS)-0833, 2021).", "Spin–orbit coupling is left out, which can move the gradients at and beside Sn. In our tests it moved some heavy elements' by next to nothing, and Bi's in Bi₂Se₃ by over half."], "caution": "Some of these results are doubtful; see the notes after them.", "structure": {"cell": {"a": 7.946, "b": 4.827, "c": 8.308}, "sites": [["La", "4c", 0.0005, 0.25, 0.2177], ["Ag", "4c", 0.3088, 0.25, 0.9203], ["Sn", "4c", 0.2205, 0.25, 0.5911]], "relaxed_in": "r²SCAN", "starting_structure": "a calculated one from the Open Quantum Materials Database"}, "values": {"sites": {"La": {"Vzz_1e21_V_per_m2": 2.25, "asymmetry": 0.27, "Vzz_axis": "towards a neighbouring Sn", "isotope": "139La", "quadrupole_coupling_size_MHz": 11.2, "highest_NQR_line_MHz": 2.38}, "Ag": {"Vzz_1e21_V_per_m2": 6.46, "asymmetry": 0.02}, "Sn": {"Vzz_1e21_V_per_m2": 5.89, "asymmetry": 0.97}}}, "ground_state": {"method": "r²SCAN", "program": "dft", "energy_above_hull_meV_per_atom": 16, "magnetic_order": "none"}, "notes_on_the_results": {"notes": ["At Ag and Sn, a coarser mesh of k-points may change the gradient by up to a quarter, or by 0.04 × 10²¹ V/m² where it is small.", "Where the asymmetry is near 1, Vzz's sign and axis say little.", "The remaining notes are on the crystal's structure and ground state.", "The crystal lies 16 meV per atom above another structure of this formula, one built by analogy with a form of PrAgSn, in space group P6_3mc."]}, "run_times": {"this_property": ["r²SCAN single point with electric field gradients, 2 runs (12 atoms): 10 s (300 k-points) and 31 s (600 k-points) on 16 vCPUs."]}}